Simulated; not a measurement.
{"material": "amorphous SiO₂/largely crystalline HfO₂ with an oxide layer of 50% Dy and 50% Gd", "family": "dipole layers between amorphous silica and largely crystalline hafnia", "design": {"dopant": "Dy", "codopant": "Gd", "share": 50}, "added_cations_1e14_per_cm2": {"Dy": 3.63, "Gd": 3.63}, "method": "Learned potentials made this structure. NEP89 quenched the two films, and PET-MAD relaxed them, and then, with every mass set to 25 u, melted the middle of the stack at 5000 K, held it at 3200 K for 4.5 ps, cooled it to 1400 K in 9 ps and then to 100 K, and relaxed it. r²SCAN in VASP at 420 eV (PAW, Γ point, dipole correction) then relaxed it for up to 12 steps, towards 0.12 eV/Å. Atoms tagged 0 stayed where the potentials put them, and those tagged 2 moved as one body. A threshold shift is the vacuum step of a blank, which is the same stack with a layer of HfO₂, less this stack's. The learned potential is poor for open 4f shells, so it melted Y in place of Dy, and only the DFT relaxation tells the two apart. There Dy is trivalent, with its 4f electrons held in the core, so their levels are left out of the gap. The learned potential is poor for open 4f shells, so it melted Y in place of Gd, and only the DFT relaxation tells the two apart. There Gd is trivalent, with its 4f electrons held in the core, so their levels are left out of the gap. Our DFT code has no PAW file of Eu, Gd or Yb with 4f in the core, so VASP calculated these cells. The undoped ones are our DFT code's.", "check_against_measurements": "This method missed its check: for six elements, differences between mean shifts were 0.32 V off, where 0.25 was allowed and predicting no change gives 0.44. That supports a large change's direction, and not its size. The other quantities are unchecked. Measured with Dy alone, in other stacks: about −0.25 V from a 1 nm cap, of which an unknown share reached the interface (Van Elshocht et al., Journal of Vacuum Science and Technology B 27, 209, 2009). Measured with Gd alone, in other stacks: about −0.35 V from a cap of unknown dose, though +0.11 V without the gate's silicon overlayer (Caraveo-Frescas et al., Applied Physics Letters, 2012).", "limits": "There is no silicon channel, gate metal or fixed charge, and the layer was put at the interface by hand. The potentials have no explicit long-range electrostatics. PET-MAD's energies favour large dipoles more than r²SCAN's do, so it probably exaggerates differences between layers. The slab's free faces can set its gap. The melt's height is fixed by an assumed volume for each oxide, which the added thickness mostly repeats.", "note": "This is one small glass. Its step scatters from glass to glass by 0.6 to 1.2 V, depending on the layer, so only the mean of many is a prediction. A state's shares are of its weight inside VASP's PAW spheres, and another division would give other shares.", "caution": "Some of these results are doubtful; see the notes after them.", "zero_of_the_shifts": "The blank only adds HfO₂ to HfO₂, which should shift nothing, yet its vacuum step lies 0.26 ± 0.05 V from that of the stack with no layer, for an unknown cause. So the zero of these shifts is unsure by about that much, and those from the blank were mostly more negative than the measured ones.", "threshold_shift_of_all_cells_V": {"mean": -0.397, "standard_error": 0.07, "cells": 128, "mean_from_the_stack_with_no_layer": -0.133}, "r2SCAN": {"vacuum_step_hafnia_less_silica_eV": 0.607, "slab_gap_eV": 3.559, "highest_filled_state_shares": {"O": 0.94, "Si": 0.0, "Hf": 0.06, "Dy": 0.0, "Gd": 0.0}, "lowest_empty_state_shares": {"O": 0.28, "Si": 0.09, "Hf": 0.23, "Dy": 0.17, "Gd": 0.23}, "threshold_shift_V": -2.195, "largest_force_left_eV_per_angstrom": 0.235, "dopants": {"Dy": {"effective_coordination_number": 5.0, "oxygen_bond_angstrom": 2.252, "share_of_its_oxygens_on_Si": 0.29, "share_of_its_oxygens_on_Hf": 0.71}, "Gd": {"effective_coordination_number": 5.71, "oxygen_bond_angstrom": 2.322, "share_of_its_oxygens_on_Si": 0.5, "share_of_its_oxygens_on_Hf": 0.7}}, "Si_O_Si_bridges": 42, "oxygens_on_one_Si": 12, "O_O_bonds": 0}, "structure_from_the_learned_potentials": {"cell_angstrom": [10.5, 10.5, 29.0], "elements": "O Si O O Si O O O O O O O Si Si O O Si Si O O Si O O O O O O Si Si O Si Si O Si Si Si O Si O O O Si Si O O O O O Si Si O O Si Si O O O O O O Si O O O O Si O O O O Si O O O O Hf O O Hf O O O O O O O Hf O O O O O O Hf O O O O Hf O O O Hf Hf O O Hf Hf O O O O O O O O Hf O Hf O Hf Hf O Hf O Hf O Hf O Hf Hf O Hf O O Hf O Hf Hf O O Hf O Hf Dy O Dy O O Gd O Dy Gd O O O O Dy O O O Gd Gd O", "tags": "11101010001001110000010010011111101100010101111100010010000101001011001012222211221111222121212211221211112221111112122212222121211121212221121111111111111111111111", "positions_angstrom": [[1.561, 2.918, 9.096], [10.238, 9.082, 14.025], [10.166, 1.999, 10.853], [10.174, 3.996, 5.039], [4.279, 0.824, 10.166], [6.128, 1.006, 5.516], [5.801, 1.434, 10.151], [4.032, 7.667, 8.14], [0.287, 7.834, 7.354], [8.171, 8.088, 7.704], [6.194, 9.016, 15.933], [9.475, 1.37, 5.43], [5.433, 10.312, 6.411], [3.148, 3.212, 8.924], [9.779, 8.592, 9.743], [8.607, 10.393, 11.297], [9.619, 8.668, 8.104], [2.504, 10.096, 6.672], [2.319, 4.42, 5.417], [2.261, 8.677, 5.87], [0.765, 8.012, 5.81], [6.799, 7.12, 9.656], [1.303, 0.606, 6.3], [10.314, 9.224, 5.199], [8.032, 7.935, 11.763], [5.412, 8.695, 6.093], [7.575, 3.194, 5.34], [3.776, 7.405, 11.705], [5.163, 10.285, 15.612], [3.767, 3.917, 10.26], [6.882, 6.898, 11.244], [8.626, 1.41, 10.813], [10.035, 4.305, 9.724], [4.936, 7.294, 6.836], [3.047, 4.302, 11.653], [0.569, 3.223, 10.325], [6.409, 2.52, 7.643], [6.594, 1.3, 8.704], [6.242, 6.45, 7.283], [3.697, 1.687, 8.895], [8.523, 5.543, 8.262], [9.202, 8.91, 11.246], [10.264, 0.127, 6.084], [8.108, 1.395, 9.267], [3.538, 3.423, 12.898], [0.543, 0.21, 16.921], [7.309, 5.429, 11.607], [5.39, 7.398, 11.686], [9.132, 2.937, 5.747], [0.816, 5.0, 5.671], [6.099, 10.469, 7.894], [2.906, 7.887, 10.404], [6.217, 2.586, 6.018], [9.75, 4.507, 8.136], [3.341, 8.182, 13.036], [9.269, 3.171, 7.351], [0.504, 5.069, 7.269], [4.152, 6.164, 5.959], [0.719, 6.55, 5.106], [4.467, 9.761, 9.856], [3.755, 4.588, 6.19], [3.347, 5.849, 12.017], [2.544, 9.824, 8.265], [3.454, 4.271, 7.754], [10.356, 8.885, 12.403], [7.463, 6.754, 8.276], [3.728, 1.017, 11.651], [7.712, 2.245, 11.856], [3.888, 0.28, 6.27], [4.923, 3.544, 5.691], [3.43, 8.76, 9.136], [9.679, 10.195, 7.546], [1.079, 5.792, 18.917], [2.679, 2.473, 21.941], [10.453, 2.465, 22.136], [4.083, 7.715, 22.431], [2.711, 0.716, 23.892], [7.963, 0.717, 23.893], [9.559, 6.739, 18.796], [10.442, 8.24, 17.63], [10.447, 5.962, 22.14], [7.957, 4.216, 23.907], [9.253, 10.249, 14.608], [3.338, 4.364, 15.387], [3.397, 2.851, 17.982], [1.372, 5.512, 13.9], [9.33, 4.212, 22.432], [2.707, 4.214, 23.902], [0.272, 0.71, 23.951], [6.215, 3.843, 17.292], [2.67, 5.959, 21.944], [9.137, 7.946, 20.31], [7.92, 5.959, 21.946], [7.053, 4.559, 15.489], [7.93, 2.475, 21.946], [10.454, 9.46, 22.132], [9.187, 0.397, 20.241], [3.739, 7.639, 20.351], [1.421, 2.464, 23.524], [7.96, 7.713, 23.897], [0.891, 2.644, 19.352], [5.518, 7.719, 23.961], [0.002, 5.916, 15.331], [0.002, 0.82, 18.789], [1.743, 7.044, 15.989], [3.244, 8.754, 17.961], [4.083, 4.216, 22.431], [6.672, 2.468, 23.528], [5.2, 9.464, 22.14], [9.466, 5.604, 17.058], [0.696, 3.904, 16.105], [9.257, 4.826, 19.487], [3.628, 9.639, 15.589], [3.606, 4.168, 20.296], [1.235, 9.313, 14.582], [0.268, 7.713, 23.956], [4.303, 4.339, 17.105], [5.523, 0.716, 23.954], [9.335, 7.711, 22.428], [5.516, 4.216, 23.96], [7.771, 9.349, 19.731], [4.089, 0.718, 22.428], [2.708, 7.712, 23.899], [6.667, 5.965, 23.532], [5.204, 2.468, 22.139], [10.459, 4.02, 18.144], [5.196, 5.967, 22.145], [3.602, 9.559, 19.749], [2.677, 9.463, 21.943], [2.82, 5.926, 19.823], [1.675, 8.976, 16.673], [10.31, 3.17, 13.71], [1.42, 9.46, 23.524], [1.914, 0.277, 19.395], [7.929, 9.463, 21.944], [2.851, 2.268, 19.767], [0.266, 4.211, 23.958], [9.34, 0.712, 22.426], [6.67, 9.464, 23.526], [4.245, 0.884, 20.3], [9.471, 2.288, 17.742], [1.416, 5.96, 23.528], [5.754, 9.212, 19.315], [1.779, 3.48, 14.269], [5.429, 7.684, 17.631], [5.162, 0.477, 14.083], [3.272, 6.451, 14.589], [8.634, 5.356, 14.564], [5.487, 5.97, 15.894], [8.465, 8.909, 16.41], [7.698, 7.675, 18.159], [8.528, 4.107, 12.756], [2.938, 10.388, 13.595], [4.029, 5.972, 18.195], [1.447, 3.932, 11.501], [6.42, 3.841, 13.794], [8.232, 10.386, 17.99], [7.186, 1.901, 17.513], [7.971, 2.684, 15.657], [1.8, 1.532, 14.479], [9.68, 7.76, 14.802], [10.028, 1.755, 15.414], [5.564, 2.168, 12.735], [5.508, 0.914, 16.683]]}, "structure_after_r2SCAN": {"cell_angstrom": [10.5, 10.5, 29.0], "elements": "O Si O O Si O O O O O O O Si Si O O Si Si O O Si O O O O O O Si Si O Si Si O Si Si Si O Si O O O Si Si O O O O O Si Si O O Si Si O O O O O O Si O O O O Si O O O O Si O O O O Hf O O Hf O O O O O O O Hf O O O O O O Hf O O O O Hf O O O Hf Hf O O Hf Hf O O O O O O O O Hf O Hf O Hf Hf O Hf O Hf O Hf O Hf Hf O Hf O O Hf O Hf Hf O O Hf O Hf Dy O Dy O O Gd O Dy Gd O O O O Dy O O O Gd Gd O", "tags": "11101010001001110000010010011111101100010101111100010010000101001011001012222211221111222121212211221211112221111112122212222121211121212221121111111111111111111111", "positions_angstrom": [[1.559, 2.928, 9.128], [10.159, 9.099, 14.053], [10.152, 2.02, 10.873], [10.174, 3.996, 5.039], [4.274, 0.844, 10.176], [6.128, 1.006, 5.516], [5.802, 1.428, 10.144], [4.032, 7.667, 8.14], [0.287, 7.834, 7.354], [8.171, 8.088, 7.704], [6.063, 9.066, 16.028], [9.475, 1.37, 5.43], [5.433, 10.312, 6.411], [3.144, 3.241, 8.96], [9.779, 8.596, 9.743], [8.606, 10.411, 11.272], [9.619, 8.668, 8.104], [2.504, 10.096, 6.672], [2.319, 4.42, 5.417], [2.261, 8.677, 5.87], [0.765, 8.012, 5.81], [6.798, 7.09, 9.662], [1.303, 0.606, 6.3], [10.314, 9.224, 5.199], [8.008, 7.971, 11.748], [5.412, 8.695, 6.093], [7.575, 3.194, 5.34], [3.764, 7.41, 11.758], [5.042, 10.33, 15.698], [3.722, 3.94, 10.32], [6.878, 6.901, 11.26], [8.606, 1.439, 10.833], [10.025, 4.308, 9.713], [4.936, 7.294, 6.836], [2.988, 4.323, 11.722], [0.553, 3.247, 10.348], [6.409, 2.52, 7.643], [6.594, 1.3, 8.704], [6.242, 6.45, 7.283], [3.712, 1.723, 8.9], [8.523, 5.543, 8.262], [9.197, 8.927, 11.25], [10.264, 0.127, 6.084], [8.104, 1.431, 9.276], [3.437, 3.432, 12.976], [0.354, 0.194, 17.029], [7.346, 5.451, 11.646], [5.38, 7.383, 11.706], [9.132, 2.937, 5.747], [0.816, 5.0, 5.671], [6.099, 10.469, 7.894], [2.925, 7.88, 10.423], [6.217, 2.586, 6.018], [9.75, 4.507, 8.136], [3.315, 8.205, 13.073], [9.269, 3.171, 7.351], [0.504, 5.069, 7.269], [4.152, 6.164, 5.959], [0.719, 6.55, 5.106], [4.457, 9.778, 9.854], [3.755, 4.588, 6.19], [3.315, 5.863, 12.087], [2.544, 9.824, 8.265], [3.454, 4.271, 7.754], [10.334, 8.91, 12.426], [7.463, 6.754, 8.276], [3.695, 1.048, 11.645], [7.695, 2.262, 11.887], [3.888, 0.28, 6.27], [4.923, 3.544, 5.691], [3.431, 8.756, 9.152], [9.679, 10.195, 7.546], [0.918, 5.846, 19.003], [2.43, 2.584, 22.008], [10.204, 2.576, 22.203], [3.834, 7.826, 22.498], [2.462, 0.827, 23.959], [7.714, 0.828, 23.96], [9.353, 6.79, 18.879], [10.302, 8.192, 17.645], [10.198, 6.072, 22.207], [7.708, 4.327, 23.974], [9.158, 10.272, 14.586], [3.252, 4.432, 15.49], [3.306, 2.967, 18.092], [1.279, 5.537, 14.004], [9.081, 4.323, 22.499], [2.458, 4.324, 23.969], [0.023, 0.821, 24.018], [6.132, 3.902, 17.352], [2.421, 6.07, 22.011], [8.964, 8.047, 20.367], [7.671, 6.07, 22.013], [6.979, 4.609, 15.565], [7.681, 2.586, 22.013], [10.205, 9.571, 22.199], [8.982, 0.519, 20.32], [3.531, 7.746, 20.42], [1.172, 2.575, 23.591], [7.711, 7.824, 23.964], [0.733, 2.718, 19.404], [5.269, 7.83, 24.028], [-0.072, 5.977, 15.458], [-0.179, 0.901, 18.877], [1.669, 7.095, 16.059], [3.071, 8.851, 18.052], [3.834, 4.327, 22.498], [6.423, 2.578, 23.595], [4.95, 9.575, 22.206], [9.296, 5.649, 17.128], [0.595, 4.0, 16.211], [9.082, 4.892, 19.558], [3.514, 9.672, 15.659], [3.4, 4.27, 20.385], [1.136, 9.356, 14.66], [0.019, 7.824, 24.023], [4.231, 4.429, 17.2], [5.274, 0.827, 24.021], [9.086, 7.822, 22.495], [5.267, 4.327, 24.027], [7.606, 9.451, 19.823], [3.84, 0.829, 22.494], [2.459, 7.824, 23.966], [6.418, 6.076, 23.598], [4.955, 2.579, 22.206], [10.309, 4.098, 18.234], [4.947, 6.078, 22.212], [3.4, 9.666, 19.841], [2.428, 9.574, 22.01], [2.658, 6.023, 19.896], [1.538, 9.025, 16.756], [10.28, 3.171, 13.776], [1.171, 9.571, 23.591], [1.716, 0.356, 19.476], [7.68, 9.574, 22.011], [2.67, 2.38, 19.85], [0.017, 4.322, 24.025], [9.091, 0.823, 22.493], [6.421, 9.576, 23.593], [4.027, 0.985, 20.381], [9.35, 2.361, 17.788], [1.167, 6.071, 23.595], [5.596, 9.314, 19.392], [1.71, 3.531, 14.431], [5.289, 7.79, 17.76], [5.063, 0.511, 14.164], [3.199, 6.508, 14.673], [8.591, 5.352, 14.648], [5.393, 6.002, 15.947], [8.354, 8.961, 16.465], [7.534, 7.741, 18.237], [8.494, 4.118, 12.857], [2.834, 10.445, 13.645], [3.925, 6.041, 18.302], [1.392, 4.005, 11.507], [6.381, 3.899, 13.844], [8.145, 10.444, 18.069], [7.067, 1.955, 17.587], [7.839, 2.707, 15.709], [1.751, 1.589, 14.643], [9.601, 7.773, 14.817], [9.919, 1.759, 15.486], [5.53, 2.19, 12.812], [5.381, 0.977, 16.756]]}, "notes_on_the_results": {"known_limit": "Where our DFT code holds a lanthanide's 4f shell in the core, it uses pslibrary's PAW files with an added f projector. That projector was set by agreement with VASP, so a repeat in VASP isn't wholly independent. "}, "run_times": ["melt and quench of 2 cells with the learned potential PET-MAD, 64 runs (164 atoms): 2,118 to 5,476 s each on 4 vCPUs (AMD EPYC, Intel Xeon).", "r²SCAN relaxation in VASP, 128 runs (164 atoms): 1,031 to 5,583 s each on 16 vCPUs (AMD EPYC, Intel Xeon).", "HSE06 single point in VASP, 4 runs (164 atoms): 1,487 to 2,239 s each on 16 vCPUs (AMD EPYC)."]}